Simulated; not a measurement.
{"series": "Responses to fields and strains: Hf0.5Zr0.5O2 with 2n Ga on cation sites and n anion vacancies, in a cell of 32 formula units, as a (001) film at -2% strain", "what_changes": "the number n", "about": "These values are gathered from the members' own records, and the series may have further members that aren't given here. A pair of members is compared in the methods that have both. The methods disagree on it if two put it in opposite orders, each by more than any stated margin, and it's otherwise too close to tell if one is within that margin. Signs are counted likewise. A percentage is null where the mean size is within the margin. Agreement between methods doesn't show that they're right.", "quantities": [{"quantity": "the polar phase's static permittivity normal to the film", "methods_and_checks": ["DFT, for one domain at 0 K, from structures that the learned potential PET-MAD proposed. Each functional has its own relaxations. Against measurements, the static permittivity of stress-free cells in r²SCAN+rVV10 had errors of −31 to +145% (8 values) in HfO2 and its alloys and −11 to +27% (6 values) in ZrO2 and its alloys."], "members": [{"member": "n = 0 (Hf16Zr16O64)", "r²SCAN+rVV10": 22.9, "r²SCAN": 23.4, "PBEsol": 23.7, "LDA": 22.4}, {"member": "n = 1 (Hf15Zr15Ga2O63)", "r²SCAN+rVV10": 27.2, "r²SCAN": 27.7, "PBEsol": 28.8, "LDA": 27.4}, {"member": "n = 2 (Hf14Zr14Ga4O62)", "r²SCAN+rVV10": 27.2, "r²SCAN": 27.6, "PBEsol": 29.6, "LDA": 32.4}], "agreement": {"margin": 0.3, "all methods": {"on_each_member's_sign": {"agree": 3, "disagree": 0}, "on_each_pair's_order": {"agree": 2, "disagree": 0, "too_close_to_tell": 1}}, "r²SCAN against r²SCAN+rVV10": {"on_each_member's_sign": {"agree": 3, "disagree": 0}, "on_each_pair's_order": {"agree": 2, "disagree": 0, "too_close_to_tell": 1}, "mean_difference": 0.467, "mean_absolute_difference_as_percent_of_the_mean_size": 1.8, "mean_absolute_difference_in_changes_between_members_as_percent_of_their_mean_size": 2.3}, "PBEsol against r²SCAN+rVV10": {"on_each_member's_sign": {"agree": 3, "disagree": 0}, "on_each_pair's_order": {"agree": 2, "disagree": 0, "too_close_to_tell": 1}, "mean_difference": 1.6, "mean_absolute_difference_as_percent_of_the_mean_size": 6.2, "mean_absolute_difference_in_changes_between_members_as_percent_of_their_mean_size": 37.2}, "LDA against r²SCAN+rVV10": {"on_each_member's_sign": {"agree": 3, "disagree": 0}, "on_each_pair's_order": {"agree": 2, "disagree": 0, "too_close_to_tell": 1}, "mean_difference": 1.63, "mean_absolute_difference_as_percent_of_the_mean_size": 7.6, "mean_absolute_difference_in_changes_between_members_as_percent_of_their_mean_size": 132.6}}}, {"quantity": "the polar phase's e33, in C/m²", "methods_and_checks": ["DFT, for one domain at 0 K, from structures that the learned potential PET-MAD proposed. Each functional has its own relaxations. Signs are for an axis along the polarisation, as counted from the fluorite structure. This quantity wasn't checked against measurements in HfO2 or ZrO2."], "members": [{"member": "n = 0 (Hf16Zr16O64)", "r²SCAN+rVV10": -0.9, "r²SCAN": -0.71, "PBEsol": -0.82, "LDA": -1.05}, {"member": "n = 1 (Hf15Zr15Ga2O63)", "r²SCAN+rVV10": -0.47, "r²SCAN": -0.36, "PBEsol": -0.34, "LDA": -0.55}, {"member": "n = 2 (Hf14Zr14Ga4O62)", "r²SCAN": -0.9, "PBEsol": -1.09, "LDA": -1.42}]}, {"quantity": "the polar phase's d33 with its plane clamped, in pm/V", "methods_and_checks": ["DFT, for one domain at 0 K, from structures that the learned potential PET-MAD proposed. Each functional has its own relaxations. Signs are for an axis along the polarisation, as counted from the fluorite structure. This quantity wasn't checked against measurements in HfO2 or ZrO2."], "members": [{"member": "n = 0 (Hf16Zr16O64)", "r²SCAN+rVV10": -2.13, "r²SCAN": -1.66, "PBEsol": -2.01, "LDA": -2.47}, {"member": "n = 1 (Hf15Zr15Ga2O63)", "r²SCAN+rVV10": -1.1, "r²SCAN": -0.84, "PBEsol": -0.82, "LDA": -1.27}, {"member": "n = 2 (Hf14Zr14Ga4O62)", "r²SCAN": -2.27, "PBEsol": -3.01, "LDA": -4.05}]}, {"quantity": "the tetragonal phase's static permittivity normal to the film, with its fourfold axis along the film's normal", "methods_and_checks": ["DFT, for one domain at 0 K, from structures that the learned potential PET-MAD proposed. Each functional has its own relaxations. Against measurements, the static permittivity of stress-free cells in r²SCAN+rVV10 had errors of −31 to +145% (8 values) in HfO2 and its alloys and −11 to +27% (6 values) in ZrO2 and its alloys."], "members": [{"member": "n = 0 (Hf16Zr16O64)", "r²SCAN+rVV10": 17.3, "r²SCAN": 17.2, "PBEsol": 18.5, "LDA": 18.8}, {"member": "n = 1 (Hf15Zr15Ga2O63)", "note": "In r²SCAN+rVV10, r²SCAN and PBEsol the tetragonal cell has distorted with the cell's own period, and only 38 to 53% of the Hf and Zr that could have eight bonds keep them. That can halve its permittivity. The other methods are in a less distorted form.", "r²SCAN+rVV10": 18.8, "r²SCAN": 19.0, "PBEsol": 20.2, "LDA": 19.4}], "agreement": {"margin": 0.2, "all methods": {"on_each_member's_sign": {"agree": 2, "disagree": 0}, "on_each_pair's_order": {"agree": 1, "disagree": 0}}, "r²SCAN against r²SCAN+rVV10": {"on_each_member's_sign": {"agree": 2, "disagree": 0}, "on_each_pair's_order": {"agree": 1, "disagree": 0}, "mean_difference": 0.05, "mean_absolute_difference_as_percent_of_the_mean_size": 0.8, "mean_absolute_difference_in_changes_between_members_as_percent_of_their_mean_size": 20.0}, "PBEsol against r²SCAN+rVV10": {"on_each_member's_sign": {"agree": 2, "disagree": 0}, "on_each_pair's_order": {"agree": 1, "disagree": 0}, "mean_difference": 1.3, "mean_absolute_difference_as_percent_of_the_mean_size": 7.2, "mean_absolute_difference_in_changes_between_members_as_percent_of_their_mean_size": 13.3}, "LDA against r²SCAN+rVV10": {"on_each_member's_sign": {"agree": 2, "disagree": 0}, "on_each_pair's_order": {"agree": 1, "disagree": 0}, "mean_difference": 1.05, "mean_absolute_difference_as_percent_of_the_mean_size": 5.8, "mean_absolute_difference_in_changes_between_members_as_percent_of_their_mean_size": 60.0}}}, {"quantity": "the monoclinic phase's static permittivity normal to the film, with its long axis (when stress-free) along the film's normal and its twofold axis in the film's plane", "methods_and_checks": ["DFT, for one domain at 0 K, from structures that the learned potential PET-MAD proposed. Each functional has its own relaxations. Against measurements, the static permittivity of stress-free cells in r²SCAN+rVV10 had errors of −31 to +145% (8 values) in HfO2 and its alloys and −11 to +27% (6 values) in ZrO2 and its alloys."], "members": [{"member": "n = 0 (Hf16Zr16O64)", "r²SCAN+rVV10": 15.1, "r²SCAN": 15.4, "PBEsol": 15.6, "LDA": 14.9}, {"member": "n = 1 (Hf15Zr15Ga2O63)", "r²SCAN+rVV10": 15.6, "r²SCAN": 16.0, "PBEsol": 16.2, "LDA": 15.4}, {"member": "n = 2 (Hf14Zr14Ga4O62)", "r²SCAN+rVV10": 15.5, "r²SCAN": 15.8, "PBEsol": 16.2, "LDA": 15.4}], "agreement": {"margin": 0.2, "all methods": {"on_each_member's_sign": {"agree": 3, "disagree": 0}, "on_each_pair's_order": {"agree": 2, "disagree": 0, "too_close_to_tell": 1}}, "r²SCAN against r²SCAN+rVV10": {"on_each_member's_sign": {"agree": 3, "disagree": 0}, "on_each_pair's_order": {"agree": 2, "disagree": 0, "too_close_to_tell": 1}, "mean_difference": 0.333, "mean_absolute_difference_as_percent_of_the_mean_size": 2.2, "mean_absolute_difference_in_changes_between_members_as_percent_of_their_mean_size": 20.0}, "PBEsol against r²SCAN+rVV10": {"on_each_member's_sign": {"agree": 3, "disagree": 0}, "on_each_pair's_order": {"agree": 2, "disagree": 0, "too_close_to_tell": 1}, "mean_difference": 0.6, "mean_absolute_difference_as_percent_of_the_mean_size": 3.9, "mean_absolute_difference_in_changes_between_members_as_percent_of_their_mean_size": 40.0}, "LDA against r²SCAN+rVV10": {"on_each_member's_sign": {"agree": 3, "disagree": 0}, "on_each_pair's_order": {"agree": 2, "disagree": 0, "too_close_to_tell": 1}, "mean_difference": -0.167, "mean_absolute_difference_as_percent_of_the_mean_size": 1.1, "mean_absolute_difference_in_changes_between_members_as_percent_of_their_mean_size": 20.0}}}]}